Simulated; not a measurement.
{"material": "amorphous SiO₂/largely crystalline HfO₂ with an oxide layer of Sc, at 10.9×10¹⁴ cations/cm²", "family": "thinner and thicker dipole layers between amorphous silica and largely crystalline hafnia", "design": {"dopant": "Sc", "codopant": null, "share": 50, "cations": 12}, "added_cations_1e14_per_cm2": {"Sc": 10.88}, "method": "Learned potentials made this structure. NEP89 quenched the two films, and PET-MAD relaxed them, and then, with every mass set to 25 u, melted the middle of the stack at 5000 K, held it at 3200 K for 4.5 ps, cooled it to 1400 K in 9 ps and then to 100 K, and relaxed it. r²SCAN at 500 eV (PAW, Γ point, dipole correction) then relaxed it for up to 12 steps, towards 0.12 eV/Å. Atoms tagged 0 stayed where the potentials put them, and those tagged 2 moved as one body. The undoped stacks' and crystalline oxides' values were calculated beforehand in the DFT code, with the same PAW files. A threshold shift is the vacuum step of a blank, which is the same stack with a layer of HfO₂, less this stack's. The blank's layer has as many cations as this one. What HSE06 adds to the blank is taken from a blank with eight. No cell was tested for whether bonds still join the silica to the hafnia.", "check_against_measurements": "At this dose the method failed its check. With La, Al and Y, mean shifts from the blank were 0.37 V off, where predicting no shift gives 0.29, though the three came out in the measured order. From the stack with no layer, which wasn't the check's zero, they were 0.20 V off. The measured values were interpolated or scaled from other doses, and the other elements and quantities are unchecked at this one. Measured with Sc alone, in other stacks: −0.05 V for a whole film of its oxide, with fixed charge taken out (Adachi et al., ECS Transactions 11(4), 157, 2007).", "limits": "There is no silicon channel, gate metal or fixed charge, and the layer was put at the interface by hand. The potentials have no explicit long-range electrostatics. PET-MAD's energies favour large dipoles more than r²SCAN's do, so it probably exaggerates differences between layers. The slab's free faces can set its gap. The melt's height is fixed by an assumed volume for each oxide, which the added thickness mostly repeats.", "note": "This is one small glass. Its step scatters from glass to glass by 0.6 to 1.2 V, depending on the layer, so only the mean of many is a prediction. A state's shares are as the DFT code divides it among the atoms, and another division would give other shares.", "zero_of_the_shifts": "The blank only adds HfO₂ to HfO₂, which should shift nothing, yet its vacuum step lies 0.41 ± 0.05 V from that of the stack with no layer, for an unknown cause. So the zero of these shifts is unsure by about that much, and those from the blank were mostly more negative than the measured ones. This layer's mean shift is negative from the blank and positive from the stack with no layer, so the calculation doesn't show which way it moves a threshold.", "threshold_shift_of_all_cells_V": {"mean": -0.152, "standard_error": 0.078, "cells": 127, "mean_from_the_stack_with_no_layer": 0.263}, "r2SCAN": {"vacuum_step_hafnia_less_silica_eV": -1.418, "slab_gap_eV": 3.97, "highest_filled_state_shares": {"O": 0.93, "Si": 0.0, "Hf": 0.04, "Sc": 0.03}, "lowest_empty_state_shares": {"O": 0.34, "Si": 0.01, "Hf": 0.09, "Sc": 0.56}, "threshold_shift_V": -0.427, "largest_force_left_eV_per_angstrom": 0.088, "dopants": {"Sc": {"effective_coordination_number": 4.99, "oxygen_bond_angstrom": 2.076, "share_of_its_oxygens_on_Si": 0.33, "share_of_its_oxygens_on_Hf": 0.67}}, "Si_O_Si_bridges": 40, "oxygens_on_one_Si": 16, "O_O_bonds": 0}, "structure_from_the_learned_potentials": {"cell_angstrom": [10.5, 10.5, 30.0], "elements": "O O Si O O O O Si Si O O Si O O O Si O O Si Si Si O O Si O O O Si O O Si Si O O O O O Si Si O O O Si Si O O Si O O Si O O O O O O O O O Si O Si Si O O O O Si Si O O Si O Hf O Hf O Hf Hf O O Hf Hf O O O O Hf O O O O O O O Hf O Hf O Hf O Hf O O Hf O O Hf O O O Hf O Hf O O O O O Hf O O O Hf O O O O Hf Hf O Hf Hf Hf O O O Hf O O O O O Hf Sc Sc Sc O O Sc O O Sc O Sc Sc Sc O O O O O O O Sc Sc O O O Sc O Sc O O", "tags": "011101000101001110010010000011001100010010101110111010100001101011110111112211121121222211222112111112122111222222221111121112121221121222211222111111111111111111111111111111", "positions_angstrom": [[2.293, 9.936, 7.455], [7.977, 8.705, 13.337], [8.077, 7.735, 12.031], [2.789, 5.967, 10.964], [10.026, 10.475, 7.661], [9.886, 4.538, 12.065], [7.614, 9.796, 6.352], [3.198, 8.731, 6.861], [0.568, 2.601, 8.929], [9.156, 0.96, 12.561], [9.346, 1.275, 5.564], [4.68, 0.36, 12.251], [1.461, 1.271, 8.936], [9.196, 4.045, 5.695], [3.053, 0.437, 12.286], [6.673, 6.132, 10.026], [5.126, 4.354, 13.485], [6.15, 9.936, 8.508], [1.002, 10.329, 8.355], [0.114, 3.241, 19.726], [3.392, 6.002, 7.737], [3.493, 7.612, 8.014], [7.825, 2.902, 11.48], [0.441, 7.893, 6.061], [5.853, 1.203, 6.546], [0.282, 7.858, 7.702], [1.754, 5.787, 7.804], [6.083, 5.442, 7.003], [7.854, 5.12, 10.434], [5.19, 9.751, 13.261], [0.398, 6.431, 8.513], [9.341, 2.633, 6.484], [5.343, 5.575, 10.768], [3.646, 3.64, 11.372], [2.081, 8.043, 5.789], [0.166, 2.857, 7.387], [4.703, 9.292, 6.379], [3.925, 4.938, 10.372], [6.062, 10.117, 6.891], [10.09, 9.16, 5.48], [1.063, 2.226, 12.251], [6.029, 2.026, 9.007], [4.308, 3.138, 12.862], [9.2, 10.286, 6.256], [0.807, 9.419, 9.727], [1.223, 3.872, 9.632], [0.44, 8.232, 10.721], [9.614, 5.577, 7.917], [1.523, 8.091, 11.905], [2.045, 1.364, 13.162], [9.802, 2.124, 9.959], [6.267, 6.156, 8.446], [9.823, 7.009, 19.994], [4.55, 5.86, 6.536], [2.968, 7.04, 16.404], [10.116, 6.56, 5.549], [7.469, 5.895, 6.23], [5.995, 3.833, 7.007], [8.076, 2.392, 7.464], [6.272, 0.544, 9.692], [5.12, 0.119, 10.719], [9.087, 5.544, 6.34], [8.731, 1.618, 11.086], [3.85, 4.76, 8.707], [9.513, 8.438, 11.5], [1.403, 5.61, 13.064], [7.084, 7.58, 10.737], [2.35, 6.744, 12.38], [6.465, 2.39, 7.489], [10.204, 9.809, 20.828], [0.319, 6.75, 10.061], [8.285, 4.415, 11.886], [9.92, 1.92, 20.374], [8.394, 0.436, 20.262], [4.83, 0.564, 22.511], [8.322, 1.826, 24.09], [5.152, 2.036, 17.338], [10.339, 8.614, 18.686], [3.375, 2.387, 18.309], [6.568, 2.977, 24.519], [9.679, 7.351, 17.162], [8.156, 8.158, 15.378], [10.068, 4.412, 22.988], [4.576, 7.04, 18.673], [4.83, 5.814, 22.505], [10.075, 0.536, 24.464], [1.319, 0.569, 22.506], [4.824, 7.074, 24.087], [3.04, 5.295, 20.703], [6.92, 8.824, 16.784], [10.078, 8.227, 24.517], [8.326, 8.542, 22.704], [4.827, 8.541, 22.698], [7.858, 3.491, 16.408], [6.592, 4.574, 20.925], [4.823, 1.826, 24.09], [8.386, 9.352, 19.002], [4.07, 5.621, 17.278], [2.902, 0.401, 18.809], [8.329, 2.234, 14.84], [6.189, 7.281, 14.642], [1.32, 1.827, 24.089], [1.692, 7.851, 19.238], [1.319, 3.293, 22.697], [1.322, 7.077, 24.084], [2.946, 9.9, 20.974], [6.684, 7.08, 20.284], [6.642, 3.264, 18.071], [6.579, 0.536, 24.462], [4.822, 3.288, 22.695], [3.072, 5.784, 24.449], [10.075, 9.664, 22.99], [8.318, 5.82, 22.506], [3.071, 4.407, 22.985], [8.32, 3.292, 22.699], [1.314, 5.817, 22.504], [5.136, 9.784, 18.575], [6.975, 1.018, 15.373], [2.042, 1.764, 16.786], [8.229, 5.837, 20.402], [9.388, 9.878, 15.331], [3.072, 8.224, 24.515], [1.652, 2.627, 19.718], [4.636, 0.273, 20.321], [10.241, 4.52, 20.718], [6.573, 5.784, 24.463], [6.571, 10.034, 20.819], [6.572, 8.226, 24.52], [6.515, 5.333, 14.558], [6.578, 9.659, 22.993], [8.33, 0.569, 22.508], [1.286, 0.564, 20.2], [4.985, 5.72, 20.327], [6.571, 4.411, 22.989], [10.284, 7.594, 14.334], [10.07, 2.978, 24.517], [3.072, 0.535, 24.457], [8.324, 7.074, 24.091], [3.071, 2.976, 24.515], [4.133, 9.555, 16.104], [4.43, 2.133, 20.034], [1.325, 8.544, 22.693], [10.069, 5.785, 24.459], [3.076, 9.66, 22.99], [9.093, 5.229, 17.061], [1.293, 6.331, 20.496], [0.653, 0.374, 16.266], [10.346, 3.795, 18.201], [2.679, 4.212, 17.457], [1.011, 3.418, 16.517], [0.275, 5.175, 15.735], [7.733, 0.523, 10.386], [5.721, 0.118, 16.634], [7.841, 5.005, 18.61], [3.193, 8.811, 17.784], [6.59, 8.495, 18.828], [4.542, 8.403, 14.468], [3.042, 2.593, 13.779], [7.444, 1.819, 19.132], [0.226, 0.138, 18.481], [8.113, 6.2, 12.679], [4.987, 4.384, 18.776], [1.269, 8.994, 16.89], [8.005, 4.015, 13.675], [9.939, 5.65, 13.861], [0.948, 7.252, 15.947], [8.284, 6.073, 15.414], [1.214, 0.347, 14.155], [3.467, 7.211, 13.379], [1.255, 4.014, 11.582], [5.584, 4.97, 16.245], [9.928, 9.801, 13.438], [10.121, 2.134, 15.663], [5.255, 1.855, 12.628]]}, "structure_after_r2SCAN": {"cell_angstrom": [10.5, 10.5, 30.0], "elements": "O O Si O O O O Si Si O O Si O O O Si O O Si Si Si O O Si O O O Si O O Si Si O O O O O Si Si O O O Si Si O O Si O O Si O O O O O O O O O Si O Si Si O O O O Si Si O O Si O Hf O Hf O Hf Hf O O Hf Hf O O O O Hf O O O O O O O Hf O Hf O Hf O Hf O O Hf O O Hf O O O Hf O Hf O O O O O Hf O O O Hf O O O O Hf Hf O Hf Hf Hf O O O Hf O O O O O Hf Sc Sc Sc O O Sc O O Sc O Sc Sc Sc O O O O O O O Sc Sc O O O Sc O Sc O O", "tags": "011101000101001110010010000011001100010010101110111010100001101011110111112211121121222211222112111112122111222222221111121112121221121222211222111111111111111111111111111111", "positions_angstrom": [[2.293, 9.936, 7.455], [7.896, 9.04, 13.142], [8.056, 8.025, 11.878], [2.77, 6.106, 10.77], [10.026, 10.475, 7.661], [9.832, 4.513, 12.01], [7.614, 9.796, 6.352], [3.198, 8.731, 6.861], [0.568, 2.601, 8.929], [9.026, 1.257, 12.552], [9.346, 1.275, 5.564], [4.752, 0.517, 12.333], [1.461, 1.271, 8.936], [9.196, 4.045, 5.695], [3.125, 0.52, 12.287], [6.637, 6.279, 10.013], [4.933, 4.555, 13.541], [6.15, 9.936, 8.508], [1.002, 10.329, 8.355], [0.025, 3.595, 19.35], [3.392, 6.002, 7.737], [3.493, 7.612, 8.014], [7.745, 2.949, 11.133], [0.441, 7.893, 6.061], [5.853, 1.203, 6.546], [0.282, 7.858, 7.702], [1.754, 5.787, 7.804], [6.083, 5.442, 7.003], [7.834, 5.28, 10.385], [5.237, 10.039, 13.485], [0.398, 6.431, 8.513], [9.341, 2.633, 6.484], [5.327, 5.7, 10.776], [3.603, 3.782, 11.358], [2.081, 8.043, 5.789], [0.166, 2.857, 7.387], [4.703, 9.292, 6.379], [3.929, 5.039, 10.339], [6.062, 10.117, 6.891], [10.09, 9.16, 5.48], [1.08, 2.216, 12.019], [6.029, 2.026, 9.007], [4.23, 3.313, 12.861], [9.2, 10.286, 6.256], [0.88, 9.429, 9.684], [1.174, 3.912, 9.603], [0.397, 8.298, 10.66], [9.614, 5.577, 7.917], [1.483, 8.182, 11.828], [2.035, 1.453, 13.034], [9.808, 2.098, 9.897], [6.267, 6.156, 8.446], [9.71, 7.359, 19.647], [4.55, 5.86, 6.536], [2.964, 7.368, 15.921], [10.116, 6.56, 5.549], [7.469, 5.895, 6.23], [5.995, 3.833, 7.007], [8.076, 2.392, 7.464], [6.291, 0.544, 9.688], [5.238, 0.167, 10.833], [9.087, 5.544, 6.34], [8.69, 1.662, 10.967], [3.85, 4.76, 8.707], [9.483, 8.723, 11.336], [1.435, 5.752, 12.896], [7.03, 7.767, 10.618], [2.39, 6.871, 12.198], [6.465, 2.39, 7.489], [10.111, 10.179, 20.461], [0.224, 6.796, 10.054], [8.251, 4.385, 11.676], [9.812, 2.303, 20.023], [8.301, 0.849, 19.837], [4.746, 0.946, 22.135], [8.238, 2.208, 23.714], [4.993, 2.375, 16.944], [10.228, 8.953, 18.37], [3.271, 2.769, 17.969], [6.484, 3.359, 24.142], [9.529, 7.687, 16.85], [8.028, 8.439, 15.155], [9.984, 4.794, 22.611], [4.377, 7.386, 18.374], [4.745, 6.196, 22.129], [9.991, 0.918, 24.088], [1.235, 0.951, 22.13], [4.74, 7.456, 23.711], [2.941, 5.609, 20.361], [6.737, 9.136, 16.473], [9.994, 8.609, 24.141], [8.241, 8.924, 22.327], [4.743, 8.923, 22.322], [7.71, 3.929, 15.876], [6.507, 4.934, 20.567], [4.739, 2.208, 23.714], [8.305, 9.749, 18.61], [3.954, 5.982, 16.968], [2.793, 0.76, 18.474], [8.285, 2.404, 14.399], [6.119, 7.433, 14.477], [1.236, 2.209, 23.712], [1.592, 8.166, 18.913], [1.235, 3.675, 22.321], [1.237, 7.459, 23.707], [2.862, 10.242, 20.602], [6.603, 7.402, 19.846], [6.513, 3.636, 17.569], [6.495, 0.918, 24.085], [4.738, 3.67, 22.319], [2.987, 6.166, 24.073], [9.991, 10.046, 22.614], [8.234, 6.202, 22.13], [2.986, 4.789, 22.608], [8.235, 3.674, 22.323], [1.23, 6.199, 22.127], [5.028, 10.173, 18.226], [6.958, 1.349, 15.181], [1.927, 2.11, 16.49], [8.127, 6.153, 20.015], [9.28, 10.169, 15.14], [2.988, 8.606, 24.139], [1.558, 2.987, 19.38], [4.547, 0.655, 19.972], [10.162, 4.884, 20.328], [6.489, 6.166, 24.087], [6.497, 10.408, 20.425], [6.488, 8.608, 24.144], [6.503, 5.479, 14.431], [6.494, 10.041, 22.616], [8.246, 0.951, 22.132], [1.196, 0.938, 19.873], [4.885, 6.049, 19.966], [6.487, 4.793, 22.613], [10.325, 7.963, 14.061], [9.986, 3.36, 24.141], [2.988, 0.917, 24.081], [8.24, 7.456, 23.715], [2.987, 3.358, 24.139], [3.91, 9.868, 15.878], [4.298, 2.498, 19.704], [1.24, 8.926, 22.317], [9.985, 6.167, 24.083], [2.991, 10.042, 22.614], [9.04, 5.542, 16.716], [1.19, 6.646, 20.134], [0.514, 0.708, 16.074], [10.274, 4.107, 17.817], [2.571, 4.579, 17.099], [0.947, 3.748, 16.111], [0.245, 5.559, 15.458], [7.785, 0.476, 10.319], [5.538, 0.442, 16.239], [7.766, 5.278, 18.237], [3.102, 9.226, 17.589], [6.51, 8.919, 18.524], [4.418, 8.498, 14.415], [2.92, 2.736, 13.691], [7.363, 2.174, 18.637], [0.107, 0.518, 18.166], [8.282, 6.568, 12.512], [4.863, 4.694, 18.461], [1.147, 9.309, 16.661], [7.714, 4.178, 13.269], [9.938, 6.011, 13.573], [0.904, 7.592, 15.683], [8.297, 6.371, 15.062], [1.16, 0.484, 14.013], [3.602, 7.382, 13.043], [1.24, 4.077, 11.532], [5.56, 5.259, 16.142], [9.928, 9.976, 13.319], [10.033, 2.471, 15.317], [5.23, 2.066, 12.634]]}, "run_times": ["melt and quench of 2 cells with the learned potential PET-MAD, 64 runs (174 atoms): 2,165 to 7,647 s each on 4 vCPUs (AMD EPYC, Intel Xeon).", "r²SCAN relaxation, 128 runs (174 atoms): 92 to 1,336 s each on 16 vCPUs (AMD EPYC, Intel Xeon).", "HSE06 single point, 4 runs (174 atoms): 486 to 856 s each on 16 vCPUs (AMD EPYC, Intel Xeon)."]}